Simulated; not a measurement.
{"formula": "Zr2CP", "space_group": "P6_3/mmc", "property": "orbital make-up of the electronic states", "method": {"name": "r²SCAN, with Löwdin's projections of the states", "program": "our DFT code", "known_error": "In our tests on 61 crystals, our DFT code and VASP agreed within 0.05 eV on a centre and 1 point on a share nine times in ten, but another choice of orbitals often changes a share by 10 to 60% of itself, and typically moves a centre by 0.1 eV, or by 0.3 for an early metal's d and 0.7 for a metal's p."}, "notes": ["Our DFT code projects the states on free atoms' orbitals, made orthogonal by Löwdin's method, and our own script averages over energy, so counts and shares are approximate.", "A shell's centre is the mean energy of the middle 80% of its filled states, over all its element's atoms, and its marks are the means around their 10% and 90% points. Its count includes its share of the bonds, so a formally empty shell has one too.", "Energies are from the Fermi level, and states are counted down to −17 eV. A shell may have gaps between its marks, so its centre is a mean and needn't be a level. Weight in a distant band can pull a mark far out, and the centre too.", "Densities of states are of both spins, and are converged to about 5%, except beside narrow peaks and in dips. Those at the Fermi level are averaged over about 0.1 eV, so beside a steep edge they take in its tail.", "The rest of the states lies in shells that aren't named, such as most elements' outer s, or in no orbital, as between the atoms. Most metals' empty p shells aren't projected on, so their neighbours' counts and shares take in part of that weight."], "structure": {"cell": {"a": 3.467, "c": 12.172}, "sites": [["Zr", "4f", "1/3", "2/3", 0.6049], ["C", "2a", 0, 0, 0], ["P", "2c", "1/3", "2/3", 0.25]], "relaxed_in": "r²SCAN", "starting_structure": "a calculated one from the Alexandria database"}, "values": {"filled_shells": {"Zr 4d": {"electrons_per_atom": 2.9, "centre_eV": null, "lower_mark_eV": null, "upper_mark_eV": -0.7}, "C 2p": {"electrons_per_atom": 3.3, "centre_eV": -2.97, "lower_mark_eV": -4.5, "upper_mark_eV": -1.9}, "P 3p": {"electrons_per_atom": 3.8, "centre_eV": -3.06, "lower_mark_eV": -4.9, "upper_mark_eV": -1.2}}, "states_at_the_fermi_level_per_eV_per_atom": 0.42, "mean_states_per_eV_per_atom_in_ranges_from_the_fermi_level": {"−1.5 to 0 eV": 0.3, "−0.3 to 0 eV": 0.37, "0 to 0.3 eV": 0.45, "0 to 1.5 eV": 0.28}, "shares_at_the_fermi_level_percent": {"Zr 4d": 78, "P 3p": 11, "C 2p": 6, "the rest": 4}, "states_at_the_fermi_level_per_eV_per_atom_of_its_element": {"Zr 4d": 0.66, "C 2p": 0.11, "P 3p": 0.19}}, "ground_state": {"method": "r²SCAN", "program": "our DFT code", "energy_above_hull_meV_per_atom": 38, "magnetic_order": "none"}, "notes_on_the_results": {"notes": ["Part of Zr 4d lies far down, among the s bands, which pull its lower mark down to −8.6 eV, and can pull its centre too, which comes out at −3.13 eV, so neither is given as a value.", "Within 1.5 eV of the Fermi level the density of states, per eV and atom and averaged over about 0.1 eV, is highest (0.47) at +0.10 eV. It stays above half of that from −0.93 to +0.47 eV. Within 1.5 eV of the Fermi level it is lowest (0.13) at +0.75 eV."]}, "run_times": {"this_property": ["Our DFT code, r²SCAN single point with density of states (8 atoms, 432 k-points, 2,904-point k-mesh for the density of states): 25 s on 4 vCPUs (AMD EPYC)."]}}